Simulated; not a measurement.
{"property": "binding of a point defect to a dislocation", "host": "AlAs", "host_structure": "zinc-blende", "dislocation": "90° Shockley partial", "burgers_vector": "1/6⟨112⟩, 2.32 Å long", "line": "⟨110⟩", "glide_plane": "{111}", "core": "Al core", "form": "glide set, with the double-period reconstruction", "defect": "interstitial H", "series": ["Interstitials at the 90° Shockley partial (Al core; double period) in AlAs, by defect", "Interstitial H at the dislocations of AlAs, by dislocation"], "definition": "The defect's energy in the perfect crystal less that at its best place found at the core, each over the same cell without it, so that a positive value means attraction. The defect is defined by the atoms added and removed, and may take any shape. The main value has the Fermi level at the middle of each method's own gap, and on each side the charge that HSE06 makes stable there, among those found. The cores' own bands keep their filling.", "cell": "A periodic cell of 576 atoms, 16.1 Å long along the line, has two straight dislocations of opposite sign, joined by a ribbon of intrinsic stacking fault. Each lies 20 Å from the nearest other, and the cell was strained to cancel its mean stress, except along the line. The two cores are chemically unlike, and can carry opposite charges, which shifts each one's electrostatic potential. One dislocation takes the defect.", "method": "Plane-wave PAW DFT in our DFT code, at 0 K, with no vibrations or spin–orbit coupling. Every run has a cutoff of 330 eV (the middle of its fade, and below the program's default for many elements), with our DFT code's larger frozen core for As, and Gaussian smearing of 0.01 eV. r²SCAN relaxed the structures, at its own lattice. The values in HSE06 and a dielectric-dependent r²SCAN hybrid (12.1% exact exchange, which is 1/ε∞ in r²SCAN) are single points on those. Each supercell's energy follows our DFT code's search for lower electronic states, magnetic ones included. The reference is a perfect supercell of 576 atoms with the same length along the line. Forces are under 0.02 eV/Å, at the k-point (¼, ¼, ¼). Charged cells have Kumagai and Oba's correction, with r²SCAN's static permittivity (a mean of 10.3), and the two cells are aligned by the potential at the atoms farthest from the cores. A charge counts only where our own test finds its carriers bound to the defect, and not spread through the cell or along a core. A carrier that only a hybrid's own relaxation would trap is missed.", "search": "At the core the learned potential PET-MAD made 96 relaxations, from unlike hollows and other places and from random leaps. At each charge of the main search another learned potential relaxed 76 starts. DFT relaxed 16 structures: the lowest of those, and at other charges its own lowest and some with a bond opened, and some for their likeness to the crystal's best. The perfect crystal was searched likewise, with 11 in DFT.", "known_errors": "This kind of calculation missed its small check against measurements. In Si, r²SCAN binds neutral O 44% and neutral B 90% more strongly than measured, and neutral Au 53% more weakly, though measurements average over sites. A weaker check of sites, mostly against images of nitride alloys, passed with 9 of 10: in eight cases in GaN, AlN and diamond (four from one experiment) r²SCAN puts the solute on the observed side of the core, as its size alone would, and in GaN it picks the dislocation that gathers more Al, but not the one that gathers more Mg. Binding energies in other hosts, and the charge levels, are unchecked. In 15 repeats, a cell with 1.8 times the atoms changed r²SCAN's binding by 0.025 eV (3%) on average, and by up to 0.08 eV (20%) for a charged dopant in GaAs. In 5, a longer line changed it by 0.016 eV (1%) on average. In 29 random cases, two searches from different seeds, one twice as wide and neither with exchanges of atoms, gave main values within 0.05 eV in 25. For a vacancy and an interstitial in SiC they differed by 0.6 and 0.7 eV (19 and 66%). In 6 cases the energy at some charge differed by over 0.1 eV, so the other charges and the levels are less sure. On 67 bindings in 14 semiconductors, r²SCAN in VASP differed by 0.024 eV (2%) on average, and at most by 0.18 eV (43%), for Cu in InP. That leaves out five in which VASP ended in another spin state, and those in which it gave no value. In 58 tests of r²SCAN, PBEsol and RPBE on small cells, these settings gave forces within 0.5% of those at 600 eV with the default cores.", "doubts": ["A charged defect's binding here includes the electrostatic potential of a charged line, which depends on the distance to the other core, and in a real crystal on its screening."], "charge": {"at_the_core": 1, "in_the_perfect_crystal": -1}, "binding_energy_eV": {"r²SCAN": 2.12, "HSE06": 2.23, "dielectric-dependent r²SCAN hybrid": 2.29}, "agreement": "All find attraction. They span 0.17 eV, or 8% of their mean size.", "by_charge": {"+3": {"r²SCAN at the core": "2 Al at 1.66–1.70 Å, 0.0 μB, but not stable while the clean core is neutral, so the core itself may hold these carriers", "r²SCAN in the perfect crystal": "not calculated"}, "+2": {"r²SCAN at the core": "2 Al at 1.65–1.70 Å, 1.0 μB, but not stable while the clean core is neutral, so the core itself may hold these carriers", "r²SCAN in the perfect crystal": "not calculated"}, "+1": {"r²SCAN at the core": "2 Al at 1.65–1.70 Å, 0.0 μB", "r²SCAN in the perfect crystal": "1 As + 1 Al at 1.54–1.83 Å, 0.0 μB", "binding_eV": {"r²SCAN": 2.31, "HSE06": 2.23}}, "0": {"r²SCAN at the core": "changes the other dislocation's bonds, probably by passing carriers to it", "r²SCAN in the perfect crystal": "2 Al + 1 As at 1.99–2.22 Å, 1.0 μB"}, "−1": {"r²SCAN at the core": "2 Al at 1.80–1.92 Å, 0.0 μB, and metastable, as freeing carriers to a band gains 0.25 eV", "r²SCAN in the perfect crystal": "2 Al at 1.85–1.86 Å, 0.0 μB"}, "−3": {"r²SCAN at the core": "not calculated", "r²SCAN in the perfect crystal": "leaves electrons in a band"}}, "charge_levels": {"about": "Transitions between the charges that count, in eV above the perfect crystal's valence edge, so with no shallow, hydrogen-like ones. HSE06 has only the charges that r²SCAN makes stable in or near its gap, at the core or in the crystal. The core's are given only within the window in which the clean core stays neutral, as judged by the clean array's bands and by opening a bond to trap two carriers. Here it's narrowed by a deeper trap, which separate runs found by relaxing a guest's charged form without the guest.", "r²SCAN": {"crystal's_gap": 1.81, "in_the_perfect_crystal": {"+1/−1": 0.81}, "window": [0.81, 1.29], "at_the_core": "none found", "binding_eV_with_the_Fermi_level_at_the_window's_ends": [2.31, 1.35]}, "HSE06": {"crystal's_gap": 2.09, "in_the_perfect_crystal": {"+1/−1": 1.04}, "window": [0.97, 1.68], "at_the_core": "none found", "binding_eV_with_the_Fermi_level_at_the_window's_ends": [2.23, 0.95]}}, "by_place": {"about": "r²SCAN's binding at each unlike place that it relaxed, with the charge +1 there and in the perfect crystal.", "columns": ["x from the core's middle (Å)", "y", "the clean site's volume (% over the crystal's)", "nearest atoms", "binding (eV)"], "rows": [[-1.8, 0.5, 0.2, "2 Al at 1.65–1.70 Å", 2.31], [1.6, 0.5, 0.6, "2 Al at 1.66–1.70 Å", 2.3], [0.1, 0.0, 1.2, "1 As at 1.55 Å", 0.97], [-0.2, 0.0, 2.1, "1 As at 1.54 Å", 0.89]]}, "structures_in_r²SCAN": {"about": "Of the main states. Atoms are given in Å from the guest, with z along the line, and at the core y normal to {111}. The crystal's nearest neighbours are 2.46 Å apart. An interstitial's clean site is the six nearest atoms of the clean cell. A Löwdin charge depends on its basis, and suits only a comparison of the two places.", "clean_core": {"period_ang": 8.03, "in_8.03_ang_of_line": {"rings_of_3_4_5_or_7_atoms": {"5": 4, "7": 8}, "atoms_without_their_four_usual_neighbours": {"Al bonded to 1 Al and 3 As": 4}}, "shortest_and_longest_bonds_ang": {"Al–As": [2.4, 2.6], "Al–Al": [2.57, 2.58]}, "least_and_greatest_bond_angle_deg": [92, 136]}, "at_the_core": {"ang_from_the_core's_middle": 1.9, "side": "level with its middle", "clean_site's_Voronoi_volume_percent_over_the_crystal's": 0.2, "electron's_potential_energy_at_the_clean_site_over_the_far_atoms'_eV": 0.68, "nearest_atoms": "2 Al at 1.65–1.70 Å", "host_atoms_that_moved_over_0.3_bonds": 0, "Lowdin_charge_e": -0.22, "moment_added_to_the_cell_muB": 0.0, "charge_correction_eV": 0.07, "atoms": ["H 0.00 0.00 0.00", "Al -1.58 0.19 -0.45", "Al 1.41 0.15 0.94", "As 2.54 -0.86 -0.94", "As -2.54 -0.88 1.49", "As -1.72 2.59 -0.62", "As 1.69 2.53 1.32", "As 0.92 -0.89 3.10", "Al 0.60 3.33 -0.71", "As -2.33 -0.84 -2.53", "Al -1.37 -0.02 3.45", "Al 1.92 -3.24 -0.69", "As -0.58 -3.95 -0.59", "Al 2.37 0.16 -3.27", "As 1.69 2.48 -2.72", "Al -1.97 -3.30 1.39"]}, "in_the_perfect_crystal": {"nearest_atoms": "2 Al at 1.85–1.86 Å", "host_atoms_that_moved_over_0.3_bonds": 0, "Lowdin_charge_e": -0.24, "moment_added_to_the_cell_muB": 0.0, "charge_correction_eV": 0.07, "atoms": ["H 0.00 0.00 0.00", "Al 0.85 -0.78 -1.45", "Al -0.08 1.85 0.15", "Al -2.43 -0.98 0.20", "Al 1.06 -0.98 2.23", "As 1.13 1.59 -1.95", "As -1.34 -1.84 -1.82", "As -2.51 1.47 0.20", "As 1.09 1.46 2.27", "As 2.25 -1.83 0.26", "As -1.27 -1.81 2.22"]}}, "run_times": ["r²SCAN relaxation of the host alone in the dipole's cell, with a search for lower electronic states, in our DFT code (576 atoms): 30 s on one H100.", "a search of a defect's sites and shapes, with the learned potential PET-MAD, 2 runs (576 atoms): 423 to 493 s each on 16 vCPUs (AMD EPYC).", "r²SCAN relaxation of the defect in the dipole's cell, with a search for lower electronic states, in our DFT code, 16 runs (577 atoms): 31 to 72 s each on one H100.", "relaxations with a learned potential, and not DFT, 10 runs (577 atoms): 13 to 23 s each on one shared H100.", "r²SCAN relaxation of the host after the guest has left, in the dipole's cell, with a search for lower electronic states, in our DFT code (576 atoms): 44 s on one H100.", "HSE06 single point of the defect in the dipole's cell, with a search for lower electronic states, in our DFT code, 4 runs (577 atoms): 50 to 52 s each on one H100.", "HSE06 single point of the host alone in the dipole's cell, with a search for lower electronic states, in our DFT code (576 atoms): 49 s on one H100.", "r²SCAN relaxation of carriers that the clean core traps, in the dipole's cell, with a search for lower electronic states, in our DFT code, 2 runs (576 atoms): 29 to 52 s each on one H100.", "HSE06 single point of carriers that the clean core traps, in the dipole's cell, with a search for lower electronic states, in our DFT code (576 atoms): 49 s on one H100.", "dielectric-dependent r²SCAN hybrid single point of the defect in the dipole's cell, with a search for lower electronic states, in our DFT code (577 atoms): 69 s on one H100.", "dielectric-dependent r²SCAN hybrid single point of the host alone in the dipole's cell, with a search for lower electronic states, in our DFT code (576 atoms): 77 s on one H100.", "r²SCAN relaxation of the host alone in the perfect supercell, with a search for lower electronic states, in our DFT code (576 atoms): 24 s on one H100.", "r²SCAN relaxation of the defect in the perfect supercell, with a search for lower electronic states, in our DFT code, 11 runs (577 atoms): 30 to 60 s each on one H100.", "HSE06 single point of the defect in the perfect supercell, with a search for lower electronic states, in our DFT code, 2 runs (577 atoms): 48 s each on one H100.", "HSE06 single point of the host alone in the perfect supercell, with a search for lower electronic states, in our DFT code (576 atoms): 50 s on one H100.", "dielectric-dependent r²SCAN hybrid single point of the defect in the perfect supercell, with a search for lower electronic states, in our DFT code (577 atoms): 71 s on one H100.", "dielectric-dependent r²SCAN hybrid single point of the host alone in the perfect supercell, with a search for lower electronic states, in our DFT code (576 atoms): 72 s on one H100."]}